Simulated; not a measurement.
{"formula": "LaGa4", "space_group": "Imma", "property": "plasma frequency and Fermi velocity", "method": {"name": "r²SCAN", "program": "The DFT code and BoltzTraP2 26.3.1", "known_error": "In our tests on 28 metals, its plasma frequencies missed the measured ones by 13% in the median and were mostly too high, most of all in the magnets Fe and FeSn, at 1.7 and 2.6 times the measured."}, "notes": ["BoltzTraP2 interpolated the bands from 3112 irreducible k-points. The sums over the Fermi surface are at 300 K, without spin–orbit coupling. The plasma frequency is Drude's, unscreened. All electrons are taken to have one mean free path λ, which isn't calculated. Correlations that make electrons heavier are left out."], "caution": "The crystal's structure or ground state is in some doubt; see the notes after the results.", "structure": {"cell": {"a": 4.475, "b": 6.673, "c": 13.809}, "sites": [["La", "4e", 0, 0.25, 0.3827], ["Ga", "4a", 0, 0, 0], ["Ga", "4e", 0, 0.25, 0.6097], ["Ga", "8h", 0, 0.054, 0.8027]], "relaxed_in": "r²SCAN", "starting_structure": "a calculated one from the Alexandria database"}, "values": {"plasma_frequency_eV": 4.64, "rms_fermi_velocity_1e5_m_per_s": 6.56, "resistivity_times_mean_free_path_1e-16_ohm_m2": 16.2, "lowest_plasma_frequency_eV": 4.18, "highest_plasma_frequency_eV": 5.32, "resistivity_times_mean_free_path_along_best_axis_1e-16_ohm_m2": 13.3, "resistivity_times_mean_free_path_along_worst_axis_1e-16_ohm_m2": 18.5}, "ground_state": {"method": "r²SCAN", "program": "dft", "energy_above_hull_meV_per_atom": 82, "magnetic_order": "none"}, "notes_on_the_results": {"notes": ["The plasma frequency is 5.32 eV along a, 4.34 along c and 4.18 along b, with a root mean square of 4.64. On their own k-mesh, these sums have 0.39 states per eV and atom at the Fermi level.", "The resistivity times λ is 13.3 × 10⁻¹⁶ Ω m² along a, 18.1 along b and 18.5 along c, with a harmonic mean of 16.2.", "The remaining notes are on the crystal's structure and ground state.", "Another structure of this formula, one built by analogy with a form of LaAl₄, in space group I4/mmm, lies 82 meV per atom below the crystal."]}, "run_times": {"this_property": ["r²SCAN single point with band energies, 10 runs (10 atoms, 240 k-points): from 7 s (bands at 77 k-points) to 48 s (bands at 1,556 k-points) on 16 vCPUs, summing to 3.6 min.", "BoltzTraP2, band interpolation and Boltzmann transport, 5 runs (10 atoms, 6 bands): from 5 s (77 irreducible k-points) to 77 s (3,112 irreducible k-points) on 4 vCPUs (Intel Xeon), summing to 1.9 min.", "Together these used 65 vCPU-minutes."]}}